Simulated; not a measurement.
{"formula": "Sb2SiTe4", "space_group": "R-3m", "property": "phonon spectrum", "method": {"name": "harmonic phonons by finite displacements in r²SCAN+rVV10", "program": "Our DFT code for the forces and phonopy 4.13 for the interpolation, with our own scripts for the force constants and sums", "known_error": "In our tests of r²SCAN, 11 of 136 crystals with a measured structure had an imaginary mode, and in 7 crystals whose lowest mode was at 20i to 73i cm⁻¹, VASP's lay within 9 cm⁻¹ of it."}, "notes": ["The force constants are from frozen waves at 4 distinct wavevectors, on a superlattice that is at least 8 Å across.", "The zone's boundary is listed only where a wave doubles the cell.", "The dispersion's lines are in the reciprocal axes of the conventional cell, and run from Γ up to the wave that doubles the primitive cell. A point with * is interpolated, which is least sure for the lowest branches, and can make a real mode imaginary. On a superlattice under 10 Å across, a low mode with * can be off by half or more, as one was in our test of HfVGe. Without the LO–TO splitting, its longitudinal modes may be too low at ζ = 0, and any interpolated point is less sure.", "A negative frequency is an imaginary one.", "Wavevectors q are in the reciprocal axes of the conventional cell.", "The values leave out spin–orbit coupling.", "The remaining notes are on the crystal's structure and ground state.", "Without spin–orbit coupling, a narrow gap in r²SCAN+rVV10 of a compound of Sb, Te, Hg or Tl can be too wide as well as too narrow.", "With spin–orbit coupling a gap in r²SCAN+rVV10 is usually too narrow, so it needn't be nearer the real one than the gap without."], "caution": "Some of these results are doubtful; see the notes after them.", "structure": {"cell": {"a": 4.22, "c": 41.272}, "sites": [["Sb", "6c", 0, 0, 0.4215], ["Si", "3a", 0, 0, 0], ["Te", "6c", 0, 0, 0.13], ["Te", "6c", 0, 0, 0.2947]], "relaxed_in": "r²SCAN+rVV10", "starting_structure": "a calculated one from the Alexandria database"}, "values": {"has_imaginary_modes": true, "most_imaginary_frequency_cm-1": -23, "most_imaginary_at": "Γ", "highest_frequency_cm-1": 238, "optical_frequencies_at_gamma_cm-1": [-23, -23, 36, 36, 54, 74, 74, 87, 106, 106, 109, 109, 118, 140, 140, 156, 176, 231], "frequencies_at_zone_boundary_cm-1": {"q = (0, 0, 3/2)": [9, 9, 22, 33, 33, 46, 53, 53, 76, 76, 93, 102, 102, 107, 107, 119, 141, 141, 171, 176, 238], "q = (0, 1/2, 1)": [28, 42, 49, 53, 68, 72, 73, 77, 85, 90, 90, 99, 102, 104, 109, 113, 126, 128, 129, 149, 216], "q = (1/2, 0, 1/2)": [28, 41, 53, 57, 67, 67, 69, 83, 88, 90, 93, 97, 104, 105, 106, 114, 124, 127, 128, 150, 216]}, "dispersion_cm-1": {"(ζ, 0, 0)": {"ζ = 0": [-23, -23, 0, 0, 0, 36, 36, 54, 74, 74, 87, 106, 106, 109, 109, 118, 140, 140, 156, 176, 231], "ζ = 3/8*": [34, 46, 47, 56, 72, 77, 79, 86, 87, 89, 91, 96, 103, 106, 109, 111, 120, 129, 139, 147, 205], "ζ = 3/4*": [35, 43, 48, 50, 66, 72, 76, 80, 88, 89, 96, 99, 101, 106, 113, 115, 118, 146, 151, 160, 197], "ζ = 9/8*": [27, 31, 39, 39, 45, 49, 60, 70, 78, 83, 90, 101, 104, 105, 110, 115, 133, 143, 162, 169, 224], "ζ = 3/2": [28, 42, 49, 53, 68, 72, 73, 77, 85, 90, 90, 99, 102, 104, 109, 113, 126, 128, 129, 149, 216]}, "(ζ, ζ, 0)": {"ζ = 0": [-23, -23, 0, 0, 0, 36, 36, 54, 74, 74, 87, 106, 106, 109, 109, 118, 140, 140, 156, 176, 231], "ζ = 1/6*": [36, 40, 55, 56, 68, 74, 77, 83, 87, 92, 92, 99, 99, 104, 112, 116, 123, 142, 145, 164, 177], "ζ = 1/4*": [42, 45, 65, 68, 75, 75, 86, 89, 93, 94, 95, 100, 101, 102, 109, 110, 118, 126, 134, 159, 179], "ζ = 1/3*": [46, 47, 62, 62, 85, 85, 90, 90, 95, 95, 96, 98, 99, 101, 101, 114, 115, 131, 134, 163, 164], "ζ = 1/2": [28, 42, 49, 53, 68, 72, 73, 77, 85, 90, 90, 99, 102, 104, 109, 113, 126, 128, 129, 149, 216]}, "(0, 0, ζ)": {"ζ = 0": [-23, -23, 0, 0, 0, 36, 36, 54, 74, 74, 87, 106, 106, 109, 109, 118, 140, 140, 156, 176, 231], "ζ = 3/8*": [-13, -13, 8, 8, 8, 36, 36, 53, 75, 75, 88, 106, 106, 109, 109, 118, 141, 141, 158, 176, 232], "ζ = 3/4*": [5, 5, 15, 31, 31, 36, 36, 50, 75, 75, 91, 105, 105, 108, 108, 119, 141, 141, 163, 176, 235], "ζ = 9/8*": [8, 8, 20, 34, 34, 47, 48, 48, 76, 76, 93, 103, 103, 107, 107, 119, 141, 141, 168, 176, 237], "ζ = 3/2": [9, 9, 22, 33, 33, 46, 53, 53, 76, 76, 93, 102, 102, 107, 107, 119, 141, 141, 171, 176, 238]}}, "density_of_states": {"bin_width_cm-1": 20, "percent_of_modes": [0, 5, 13, 14, 25, 21, 8, 7, 2, 2, 2, 0], "percent_imaginary": "<0.1"}, "mean_frequency_cm-1": null, "zero_point_energy_meV_per_atom": null, "vibrational_entropy_J_per_K_mol_atoms": null, "isochoric_heat_capacity_J_per_K_mol_atoms": null}, "ground_state": {"method": "r²SCAN+rVV10", "program": "our DFT code", "energy_above_hull_meV_per_atom": 110, "magnetic_order": "none"}, "notes_on_the_results": {"notes": ["No Born charges could be had, so the LO–TO splitting is left out near Γ, and the top of each band of modes may be too low. So may the highest frequency, and any gap between the bands may be too wide or not be real.", "There are imaginary modes at 1 of the 4 wavevectors that were calculated. The lowest calculated mode is 23i cm⁻¹ at Γ. It has 46% of its kinetic energy on Sb, 33% on Te and 21% on Si, and moves the atoms mostly perpendicular to c. Si moves furthest. So the crystal would probably distort at 0 K, unless zero-point motion prevents it. Heat can make such a structure stable, which harmonic phonons can't show.", "The sums over the modes don't count as values, since they need every mode to be real. With every imaginary mode taken as a real one of the same size, the sums over the zone give a mean frequency of 97 cm⁻¹, a zero-point energy of 18.0 meV per atom, and at 298 K an entropy of 46.3 and a heat capacity of 24.4 J/(K·mol of atoms)."]}, "run_times": {"this_property": ["Our DFT code, r²SCAN+rVV10 single point (7 atoms, 392 k-points): 16 s on 4 vCPUs (AMD EPYC).", "Our DFT code, r²SCAN+rVV10 single point, 28 runs: from 16 s (7 atoms, 392 k-points) to 44 s (14 atoms, 196 k-points) on 16 vCPUs (AMD EPYC), summing to 14 min.", "phonopy, phonon spectrum and thermal properties from given force constants (7 atoms): 1 s on 4 vCPUs (AMD EPYC).", "phonopy, phonon density of states from given force constants (7 atoms): 2 s on 4 vCPUs (AMD EPYC).", "phonopy, phonon dispersion from given force constants (7 atoms): 2 s on 4 vCPUs (AMD EPYC).", "Together these used 3.7 vCPU-hours."]}}